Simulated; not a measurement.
{"material": "amorphous Ge₂₇Se₅₇S₁₆", "family": "infrared chalcogenide glasses", "design": {"base": "Se", "second": "S", "second_percent": 16, "third": "Ge", "third_percent": 27, "fourth": null, "fourth_percent": 0}, "nominal_atomic_percent": {"Ge": 27.0, "S": 16.0, "Se": 57.0}, "method": "A learned potential (a NEP) cooled 6 melts of about 100 atoms (starting temperature 1200 K) at 0.7 K/ps, under 0.3 GPa, and another, PET-MAD, annealed them. r²SCAN+rVV10 then relaxed each glass's atoms and volume at 0 K. The melts were cooled under a load, which was chosen to bring six trial glasses near their measured densities. So fast a quench leaves more disorder than a real glass has, and the composition may really crystallise or unmix. VASP then calculated the cells in r²SCAN+rVV10 at one k-point, without spin. A cell counts as relaxed if no force is over 0.15 eV/Å. A learned potential proposes how the ions follow a strain or a field, and directions in which it slides are pinned. That can leave one cell's modulus a fifth too high. The moduli are Voigt's averages, an upper bound. Neighbours are counted within 0.4 Å of the sum of their covalent radii but not across four-membered rings, and their means are over the atoms. The mean bond length averages each kind of bond's median. The formation energy is from the elements' crystals and molecules, whose runs had their own cutoff and k-meshes, with no correction. The electrons' responses are plain r²SCAN's. The spectrum is of independent electrons on a finer mesh, with the empty bands raised by HSE06's shift. Tauc's line is fitted where α is 100,000 to 400,000 per cm. The index is at 1550 nm, from that spectrum alone. The index leaves out the defects' absorption, below the Tauc gap or under 0.25 eV in r²SCAN. A nearly gapless cell's index can be a fifth from the others'.", "check_against_measurements": {"summary": "Against measurements on chalcogenide films and glasses, this method's mean error, and its root-mean-square error in a change, were: density 3% low and 4% (32 cases, and 1 with no value); Young's modulus 14% low and 20% (32 cases); index 7% high and 11% (18 cases); dielectric constant κ 4% high and 24% (8 cases, and 2 with no value); Tauc gap 22% low and 29% (27 cases). Over amorphous materials of all sorts, they were 1% high and 2% for 50 bond lengths, and 1% high and 13% for 53 coordination numbers. Between like materials the Tauc gap did no better than predicting no change. There were too few cases to judge dielectric constant κ. No formation energy or thermal conductivity was compared.", "properties": {"density": {"bar": "met", "least_change_taken_as_resolved": "10%"}, "Young's modulus": {"bar": "missed, with an error in a change of 20%, against a bar of 13% and 44% for predicting no change", "least_change_taken_as_resolved": "22%"}, "refractive index": {"bar": "missed, with an error in a change of 11%, against a bar of 3.5% and 22% for predicting no change", "least_change_taken_as_resolved": "13%"}, "mean bond length": {"bar": "missed, with an error in a change of 2.7% among films, against a bar of 2% and 22% for predicting no change", "least_change_taken_as_resolved": "4%"}, "mean coordination number": {"bar": "missed, with an error in a change of 13% (15% among films), against a bar of 10% and 69% for predicting no change", "least_change_taken_as_resolved": "17%"}}, "failed": {"Tauc gap, between like materials": "an error in a change of 29%, against a bar of 9% and 24% for predicting no change"}}, "remarks": ["Tauc's line is fitted to the cells' mean r²SCAN spectrum of independent electrons, raised by that much, where α is 100,000 to 400,000 cm⁻¹."], "density_g_per_cm3": {"mean": 3.802, "standard_error": 0.016, "cells": 6}, "youngs_modulus_gpa": {"mean": 13.795, "standard_error": 0.797, "cells": 6}, "refractive_index": {"mean": 2.326, "standard_error": 0.012, "cells": 4}, "static_dielectric_constant": {"mean": 6.998, "standard_error": 0.134, "cells": 4}, "tauc_gap_ev": {"mean": 1.936, "standard_error": 0.049, "cells": 4}, "mean_coordination": {"mean": 2.543, "standard_error": 0.003, "cells": 6}, "mean_bond_length_angstrom": {"mean": 2.34, "standard_error": 0.0, "cells": 6}, "formation_energy_ev_per_atom": {"mean": -0.179, "standard_error": 0.003, "cells": 6}, "reuss_lower_bound_on_youngs_modulus_gpa": 11.5, "neighbours": {"Ge": {"S": {"number": 1.006, "median_distance_angstrom": 2.241}, "Se": {"number": 3.0, "median_distance_angstrom": 2.379}}, "S": {"Ge": {"number": 1.698, "median_distance_angstrom": 2.241}, "Se": {"number": 0.292, "median_distance_angstrom": 2.207}}, "Se": {"Ge": {"number": 1.421, "median_distance_angstrom": 2.379}, "S": {"number": 0.082, "median_distance_angstrom": 2.207}, "Se": {"number": 0.503, "median_distance_angstrom": 2.35}}}, "spectrum": {"note": "Near and below the gap it includes the defect states that so fast a quench leaves.", "photon_energy_ev": [0.9, 1.4, 1.9, 2.4, 2.9, 3.4, 3.9, 4.4, 4.9], "epsilon_2": [0.0, 0.0, 0.065, 0.542, 2.252, 4.12, 4.983, 4.709, 4.728]}, "notes_on_the_results": {"remarks": ["HSE06's highest filled and lowest empty levels at Γ, which may be a defect's, lie 2.28, 1.81, 2.04, 2.19 eV apart in the cells. It puts the six levels on each side of the gap 0.66 eV further apart, on average, than r²SCAN does.", "The cells' own indices are 2.310, 2.360, 2.318, 2.316, and those cells' mean density is 3.824 g/cm³."]}, "run_times": ["melt and quench on a learned NEP in LAMMPS, and an anneal on PET-MAD-S 1.6, 6 runs (100 atoms): 927 to 976 s each on 4 vCPUs (AMD EPYC).", "r²SCAN+rVV10 relaxation in VASP, 6 runs (100 atoms): 501 to 2,202 s each on 16 vCPUs (AMD EPYC, Intel Xeon).", "r²SCAN response to a field in VASP, 4 runs (100 atoms): 1,347 to 2,800 s each on 16 vCPUs (AMD EPYC).", "r²SCAN+rVV10 force constants in VASP, 4 runs (100 atoms): 714 to 1,052 s each on 16 vCPUs (AMD EPYC).", "r²SCAN+rVV10 elastic constants in VASP, 6 runs (100 atoms): 889 to 2,300 s each on 16 vCPUs (AMD EPYC, Intel Xeon).", "HSE06 levels in VASP, 4 runs (100 atoms): 203 to 416 s each on 16 vCPUs (AMD EPYC).", "r²SCAN optical spectrum in VASP, 4 runs (100 atoms): 730 to 1,051 s each on 16 vCPUs (AMD EPYC)."]}